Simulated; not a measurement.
{"formula": "MgMnUO6", "space_group": "P4_2nm", "property": "magnetic ground state among collinear orders", "method": {"name": "r²SCAN+U (U = 1.7 eV on Mn and 1 eV on uranium)", "program": "dft", "known_error": "On oxides and halides with a U in our tests, it told rightly whether a magnet has a net moment or is an antiferromagnet in 158 of 184, missed measured ordered moments by 0.3 μB on average, and gave an order to 10 of 11 that really have none."}, "notes": ["The moments are spins alone, and a site's is that within a sphere whose radius is about 0.4 of its atom's shortest bond.", "The values with spin–orbit coupling rest on a further run, with no atom moved and the spins started along c. All the others leave it out.", "In our tests on oxides, the gap in r²SCAN with a U missed measured ones by 0.5 eV on average, and was about as often too wide as too narrow."], "caution": "Some of these results are doubtful; see the notes after them.", "structure": {"cell": {"a": 4.702, "c": 9.292}, "sites": [["Mg", "2a", 0, 0, 0], ["Mn", "2a", 0, 0, 0.3298], ["U", "2a", 0, 0, 0.6653], ["O", "4c", 0.187, 0.187, 0.4863], ["O", "4c", 0.1863, 0.1863, 0.1756], ["O", "4c", 0.2096, 0.2096, 0.8297]], "relaxed_in": "r²SCAN+U (U = 1.7 eV on Mn and 1 eV on uranium)", "starting_structure": "a calculated one from the Alexandria database"}, "values": {"magnetic_order": "ferromagnetic", "kind_of_order_is_decided_in_this_method": true, "net_moment_μB_per_formula_unit": 3.0, "magnetisation_T": 0.34, "site_moments_μB": {"Mn": 2.63, "U": 0.05}, "with_spin_orbit": {"sizes_of_spin_moments_μB": {"Mn": 2.63}, "net_spin_moment_μB_per_formula_unit": 3.0}, "without_it_on_the_same_k_points": {"sizes_of_spin_moments_μB": {"Mn": 2.63}, "net_spin_moment_μB_per_formula_unit": 3.0}, "list_of_orders": [{"order": "parallel spins", "energy_meV_per_magnetic_atom": 0}, {"order": "spins opposed in none of the Mn–Mn pairs at 4.70 Å and half at 5.71 Å", "energy_meV_per_magnetic_atom": 1.0}, {"order": "spins opposed in none of the Mn–Mn pairs at 4.70 Å and all at 5.71 Å", "energy_meV_per_magnetic_atom": 2.0}, {"order": "spins opposed in all of the Mn–Mn pairs at 4.70 Å and half at 5.71 Å", "energy_meV_per_magnetic_atom": 2.1}]}, "ground_state": {"method": "r²SCAN+U", "program": "dft", "energy_above_hull_meV_per_atom": 45}, "notes_on_the_results": {"notes": ["By their coarse meshes of k-points, the list's energies can be several meV off.", "This is the lowest state found from eight collinear starts. The list's distances and energies, per Mn, are from rougher runs with fewer k-points, on the structure relaxed from parallel spins. With the full k-points, and relaxed only where that promised a gain, the best other state of short period (spins opposed in none of the pairs at 4.70 Å and all at 5.71 Å) lies 2.0 meV per Mn higher. An order that turns over less often, as with two layers up and two down, or unevenly, as with one spin in four, lies closer to parallel spins, at +1.0 meV per Mn with the full k-points, but isn't counted as the best other state. The list leaves out further states, from +2.7 up."]}}